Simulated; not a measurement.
{"formula": "Sr3Pd7Zn2", "space_group": "R-3m", "property": "electric field gradients and quadrupole couplings", "method": {"name": "r²SCAN", "program": "our DFT code", "known_error": "In our tests on 74 crystals, 83 quadrupole couplings of various elements lay typically 10% from the measured ones, and within 25% four times in five, though small ones can be far off."}, "notes": ["The gradients are for atoms at rest. Vzz is the tensor's principal value of largest size. A coupling is the size of eQVzz/h, for the isotope's tabulated quadrupole moment Q (Stone, IAEA, INDC(NDS)-0833, 2021). A site's number counts its element's sites in the structure's order."], "caution": "Some of these results are doubtful; see the notes after them.", "structure": {"cell": {"a": 5.612, "c": 25.447}, "sites": [["Sr", "3a", 0, 0, 0], ["Sr", "6c", 0, 0, 0.1402], ["Pd", "3b", 0, 0, 0.5], ["Pd", "18h", 0.1669, 0.8331, 0.2554], ["Zn", "6c", 0, 0, 0.3331]], "relaxed_in": "r²SCAN", "starting_structure": "a guess, made by putting other elements into another crystal's structure, and relaxing or resizing it with learned potentials"}, "values": {"sites": {"Sr1": {"Vzz_1e21_V_per_m2": 5.2, "asymmetry": 0.0, "isotope": "87Sr", "quadrupole_coupling_size_MHz": 38.3, "highest_NQR_line_MHz": 6.39}, "Sr2": {"Vzz_1e21_V_per_m2": 0.31, "asymmetry": 0.0, "isotope": "87Sr", "quadrupole_coupling_size_MHz": 2.28, "highest_NQR_line_MHz": 0.381}, "Pd1": {"Vzz_1e21_V_per_m2": -10.7, "asymmetry": 0.0, "isotope": "105Pd", "quadrupole_coupling_size_MHz": 171, "highest_NQR_line_MHz": 51.2}, "Pd2": {"Vzz_1e21_V_per_m2": -11.8, "asymmetry": 0.02, "isotope": "105Pd", "quadrupole_coupling_size_MHz": 189, "highest_NQR_line_MHz": 56.6}, "Zn": {"Vzz_1e21_V_per_m2": -7.35, "asymmetry": 0.0, "Vzz_axis": "along c", "isotope": "67Zn", "quadrupole_coupling_size_MHz": 21.7, "highest_NQR_line_MHz": 6.51}}}, "ground_state": {"method": "r²SCAN", "program": "our DFT code", "energy_above_hull_meV_per_atom": 0, "magnetic_order": "none"}, "notes_on_the_results": {"notes": ["The gradient at Pd1 and Pd2 is what is left of large parts that cancel. In our repeats of gradients over 0.3 × 10²¹ V/m² that passed our other checks, our DFT code's and VASP's sizes differed by over a quarter at 3 of 36 sites of Pd and 12 of 55 of Pt.", "At Sr1, Sr2, Pd1 and Pd2, a coarser mesh of k-points may change the gradient by up to a quarter, or by 0.04 × 10²¹ V/m² where it is small."]}, "run_times": {"this_property": ["Our DFT code, r²SCAN single point with electric field gradients (12 atoms, 864 k-points): 23 s on 16 vCPUs (AMD EPYC).", "Our DFT code, r²SCAN single point with electric field gradients (12 atoms, 392 k-points): 27 s on 4 vCPUs (AMD EPYC).", "Together these used 7.9 vCPU-minutes."]}}